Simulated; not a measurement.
{"formula": "BeSe", "space_group": "P4_2/mnm", "property": "lattice thermal conductivity", "of": {"temperature_K": 300}, "method": {"name": "the phonons' Boltzmann equation with three-phonon, four-phonon and isotope scattering, and wave-like tunnelling between branches, on forces from r²SCAN", "program": "The DFT code, phono3py 4.13 and FourPhonon 1.3, with our own scripts for the force constants", "known_error": "In our test of r²SCAN near 300 K on 44 crystals that are bonded in three dimensions, it lay typically 13% above single crystals' measured values and 50% above polycrystals', and one in ten was off by a factor of 2."}, "notes": ["The conductivity is a mean over directions, for the perfect lattice as it is at 0 K, whether or not that survives to this temperature.", "The force constants were fitted to the forces in 90 randomly displaced supercells, with Born charges found by perturbation theory with r²SCAN.", "The strongest bonds set the cubic forces' share, which says little of a loosely held atom.", "The carriers' medians are weighted by the heat that each mode carries, and that of the free path needn't be the product of the other two. These medians follow whichever modes still carry the heat, so more scattering can raise them.", "Branches are counted from the lowest at each wavevector.", "The phonons' mesh has 1,377 wavevectors, and a listed mode's share of the heat is that of all its equivalent wavevectors together. The modes nearest Γ also stand for the longer waves that the mesh misses, so their shares, and those of the lowest frequencies, depend on the mesh.", "The grains' walls are taken to scatter every phonon. The values by axis within one grain include tunnelling.", "Wavevectors q are in the reciprocal axes of the conventional cell.", "The remaining notes are on the crystal's structure and ground state.", "The gap in r²SCAN is typically 20 to 30% too narrow, by our tests."], "structure": {"cell": {"a": 6.267, "c": 3.666}, "sites": [["Be", "4f", 0.1691, 0.1691, 0], ["Se", "4g", 0.191, 0.809, 0]], "relaxed_in": "r²SCAN", "starting_structure": "a calculated one from the Alexandria database"}, "values": {"conductivity_W_per_m_K": 39, "conductivity_by_axis_W_per_m_K": {"a": 32, "b": 32, "c": 55}, "isotopically_pure_conductivity_W_per_m_K": 51, "conductivity_in_100_nm_grains_W_per_m_K": 18, "conductivity_by_axis_within_one_100_nm_grain_W_per_m_K": {"a": 15, "b": 15, "c": 25}, "frequency_below_which_heat_is_carried_in_100_nm_grains_cm-1": {"50%": 113, "90%": 175}, "percent_of_heat_by_the_lowest_three_branches_in_100_nm_grains": 40, "lattice_thermal_diffusivity_mm2_per_s": 21, "isochoric_heat_capacity_MJ_per_m3_K": 1.85, "heat_carriers": {"median_free_path_nm": 91, "median_speed_km_per_s": 2.8, "median_lifetime_ps": 29, "percent_of_heat_capacity_that_carries_half_the_heat": 4.0}, "frequency_below_which_heat_is_carried_cm-1": {"50%": 86, "90%": 158}, "percent_of_heat_by_frequency_cm-1": {"0 to 20": 6, "20 to 40": 14, "40 to 60": 12, "60 to 80": 14, "80 to 100": 12, "100 to 120": 11, "120 to 140": 12, "140 to 160": 9, "160 to 180": 4, "over 180": 5}, "percent_of_heat_by_branch": {"1": 18, "2": 23, "3": 14, "4": 14, "5": 7, "6": 5, "7 to 24": 17}, "modes_that_carry_the_most_heat": [{"branch": 2, "at": "q = (1/9, 0, 0)", "equivalent_wavevectors": 4, "frequency_cm-1": 20, "speed_km_per_s": 3.2, "lifetime_ps": 610, "percent_of_heat": 2.7}, {"branch": 3, "at": "q = (0, 0, 1/17)", "equivalent_wavevectors": 2, "frequency_cm-1": 33, "speed_km_per_s": 6.2, "lifetime_ps": 320, "percent_of_heat": 2.1}, {"branch": 2, "at": "q = (1/9, 0, 1/17)", "equivalent_wavevectors": 8, "frequency_cm-1": 27, "speed_km_per_s": 3.4, "lifetime_ps": 240, "percent_of_heat": 1.9}, {"branch": 2, "at": "q = (1/9, 1/9, 1/17)", "equivalent_wavevectors": 8, "frequency_cm-1": 33, "speed_km_per_s": 3.3, "lifetime_ps": 250, "percent_of_heat": 1.7}, {"branch": 1, "at": "q = (1/9, 0, 1/17)", "equivalent_wavevectors": 8, "frequency_cm-1": 24, "speed_km_per_s": 3.1, "lifetime_ps": 240, "percent_of_heat": 1.6}, {"branch": 3, "at": "q = (1/9, 0, 0)", "equivalent_wavevectors": 4, "frequency_cm-1": 30, "speed_km_per_s": 4.9, "lifetime_ps": 150, "percent_of_heat": 1.5}, {"branch": 3, "at": "q = (1/9, 0, 1/17)", "equivalent_wavevectors": 8, "frequency_cm-1": 44, "speed_km_per_s": 5.0, "lifetime_ps": 83, "percent_of_heat": 1.4}, {"branch": 1, "at": "q = (0, 0, 1/17)", "equivalent_wavevectors": 2, "frequency_cm-1": 18, "speed_km_per_s": 3.3, "lifetime_ps": 690, "percent_of_heat": 1.4}], "heat_capacity_weighted_anharmonic_linewidth_percent_of_frequency": 0.46, "cubic_forces_at_classical_thermal_displacements_percent_of_harmonic": 18, "four_phonon_percent_of_heat_carrying_phonons_scattering": 6, "tunnelling_percent_of_conductivity": 0}, "ground_state": {"method": "r²SCAN", "program": "dft", "energy_above_hull_meV_per_atom": 62, "magnetic_order": "none"}, "notes_on_the_results": {"notes": ["The conductivity would be 7% higher without four-phonon scattering, and 6% lower in the relaxation-time approximation.", "Our own correction for the longest sound waves, which phono3py's mesh samples poorly, gives 8% of the conductivity.", "By the fitted force constants, the lowest optical mode at Γ is 43 cm⁻¹, moving the atoms mostly perpendicular to c, with 93% of its kinetic energy on Se; and the lowest mode of the waves that double the cell, at X, is 68 cm⁻¹, moving the atoms mostly perpendicular to c, with 92% of its kinetic energy on Se. A mode can be low because its atoms are heavy, so these shares needn't show which atom is held most loosely.", "A separate calculation of its harmonic spectrum, by frozen waves, found no imaginary mode at its own wavevectors.", "The remaining notes are on the crystal's structure and ground state.", "The crystal lies 62 meV per atom above another structure of this formula, one from the Materials Project in space group F-43m."]}, "run_times": {"this_property": ["Drawing of randomly displaced supercells: 1 s on 4 vCPUs (Intel Xeon).", "r²SCAN single point, 54 runs: from 13 s (24 atoms, 15 k-points) to 23 s (40 atoms, 9 k-points) on 4 vCPUs (AMD EPYC), summing to 16 min.", "r²SCAN single point, 40 runs: from 8 s (40 atoms, 10 k-points) to 16 s (40 atoms, 3×3×3 k-mesh) on 16 vCPUs (AMD EPYC), summing to 8.0 min.", "r²SCAN DFPT permittivity and Born charges with their ground state (8 atoms, 72 k-points, 225-point k-mesh for the density and further k-points of its own for the field's response): 43 s on 4 vCPUs (AMD EPYC).", "phono3py and FourPhonon, phonon Boltzmann transport with three-phonon scattering and randomly sampled four-phonon processes, after a fit of force constants to given forces (8 atoms, 1,377 three-phonon q-points): 3.6 min on 16 vCPUs (Intel Xeon).", "Together these used 4.2 vCPU-hours."]}}